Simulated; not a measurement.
{"material": "GaN with Li on 4.17% of the cation sites and Hf on 8.33% of the cation sites, stress-free", "series": ["GaN with 2 Li on cation sites and 4 X on cation sites, in a cell of 48 formula units, stress-free: the element X changes", "GaN with n Li on cation sites and 2n Hf on cation sites, in a cell of 48 formula units, stress-free: the number n changes"], "method": "Plane-wave PAW DFT in our DFT code, with static nuclei, in a neutral periodic cell of 48 formula units, Ga42Hf4Li2N48. Structures were searched with the learned potential PET-MAD, which also proposed the steps, and relaxed on r²SCAN+rVV10's forces at the k-point (¼, ¼, ¼). Values in r²SCAN, PBEsol and LDA are each relaxed again in that functional, on its own lattice, and HSE06's are single points on the r²SCAN+rVV10 structures. Energies, gaps and charges are taken on four k-points that include Γ, after a search for lower electronic states, which also tries spin in the main method, and in the others if the gap is narrow. A gap is between the last filled and the first empty level there, a defect's included. The smooth cutoff is centred at 570 eV, or 510 eV in HSE06. The cell's size and c/a are free, and it keeps its hexagonal or cubic shape. The cations are in one fixed quasi-random arrangement. Coordinations are Hoppe's effective ones, with their weighted bond lengths. The layered structure is the wurtzite's own cell, relaxed with each column's mean buckling held at zero, so it needn't be a minimum. Rock salt and zinc blende have a quasi-random arrangement of their own. Two cells' levels are lined up by the mean electrostatic potential at their N atoms. There is no vibrational, surface or interface energy.", "known_errors": ["The checks against measurements give mean differences, for r²SCAN+rVV10 unless another method is named. Our marks were set beforehand. A value's is in brackets, and changes between compositions or stresses have to be within 50% of their size, with 80% going the right way.", "The lattice constant a, against AlScN and GaScN films: 0.8% off on 13 values (mark 1%); the changes are 31% off; 9 of 9 go the right way. This met our marks.", "The ratio c/a, against AlScN, AlBN, GaScN and ZnMgO films: 0.9% off on 20 values (mark 1.5%); the changes are 33% off; 12 of 12 go the right way. This met our marks.", "The HSE06 gap, against AlScN, AlBN, AlYN and ZnMgO films: 12% off on 13 values (mark 10%); the changes are 39% off; 7 of 8 go the right way. This missed our marks.", "The dopant's share past which rock salt is lower than wurtzite, against where it first appears in films: 33% off on 4 values (mark 25%). This missed our marks. It's 49% against 35 to 40% in AlScN, 37% against 58% in ZnMgO, and 19% against 30% in AlCrN.", "Other dopants weren't checked, nor the effects of vacancies or strain.", "VASP's r²SCAN+rVV10 differs by 1% on 7 energies (of 339 meV per formula unit on average).", "In undoped crystals, on 33 energies (of 350 meV per formula unit on average), the differences from the RPA are 3% for r²SCAN+rVV10, 5% for r²SCAN, 9% for PBEsol, 6% for LDA and 4% for HSE06.", "A doped cell's stress-free phases are searched twice, the second time harder. So a lower form may remain.", "Another quasi-random arrangement of the dopants changed 36 energies between phases by 5% on average, and 27 meV per formula unit at most."], "energy_over_the_wurtzite_phase_meV_per_formula_unit": {"layered hexagonal (held flat)": {"r²SCAN+rVV10": 367.3, "r²SCAN": 374.5, "PBEsol": 346.8, "LDA": 359.1, "HSE06": 368.8, "methods_agree_on_the_sign": "yes"}, "rock salt": {"r²SCAN+rVV10": 668.0, "r²SCAN": 722.5, "PBEsol": 636.8, "LDA": 648.4, "HSE06": 726.6, "methods_agree_on_the_sign": "yes"}, "zinc blende": {"r²SCAN+rVV10": 49.5, "r²SCAN": 49.5, "PBEsol": 45.1, "LDA": 45.5, "HSE06": 55.7, "methods_agree_on_the_sign": "yes"}}, "lowest_of_these": {"r²SCAN+rVV10": "wurtzite", "r²SCAN": "wurtzite", "PBEsol": "wurtzite", "LDA": "wurtzite", "HSE06": "wurtzite"}, "changes": {"from": "GaN, stress-free", "the layered hexagonal (held flat) phase's energy over the wurtzite phase's, in meV per formula unit": {"r²SCAN+rVV10": -122.9, "r²SCAN": -120.9, "PBEsol": -121.3, "LDA": -127.9, "HSE06": -120.9, "methods_agree_on_the_sign": "yes"}, "the rock salt phase's energy over the wurtzite phase's, in meV per formula unit": {"r²SCAN+rVV10": -223.3, "r²SCAN": -224.6, "PBEsol": -223.7, "LDA": -232.2, "HSE06": -228.5, "methods_agree_on_the_sign": "yes"}, "the zinc blende phase's energy over the wurtzite phase's, in meV per formula unit": {"r²SCAN+rVV10": 35.8, "r²SCAN": 35.5, "PBEsol": 33.5, "LDA": 34.7, "HSE06": 36.8, "methods_agree_on_the_sign": "yes"}, "the wurtzite phase's gap, in eV": {"r²SCAN+rVV10": -0.46, "r²SCAN": -0.46, "PBEsol": -0.44, "LDA": -0.47, "HSE06": -0.48, "methods_agree_on_the_sign": "yes"}, "the wurtzite phase's last filled and first empty levels, in eV": {"HSE06": [0.36, -0.12]}}, "phases": {"wurtzite": {"search": "PET-MAD relaxed 51 starts, of which 51 kept this phase, and r²SCAN+rVV10 refined 2.", "r²SCAN+rVV10": {"a_A": 3.212, "c_A": 5.195, "c_over_a": 1.617, "mean_u": 0.3783, "least_and_most_buckling_of_a_column_A": [0.57, 0.69], "volume_per_cation_site_A3": 23.2, "by_element": {"Ga": {"coordination": 4.0, "bond_A": 1.948, "bader_charge_e": 1.66}, "Hf": {"coordination": 4.0, "bond_A": 2.036, "bader_charge_e": 2.34}, "Li": {"coordination": 3.9, "bond_A": 2.034, "bader_charge_e": 0.88}, "N": {"coordination": 4.0, "bond_A": 1.958, "bader_charge_e": -1.68}}}, "r²SCAN": {"a_A": 3.219, "c_A": 5.207}, "PBEsol": {"a_A": 3.217, "c_A": 5.204}, "LDA": {"a_A": 3.186, "c_A": 5.158}, "gap_eV": {"r²SCAN+rVV10": 1.91, "r²SCAN": 1.9, "PBEsol": 1.45, "LDA": 1.66, "HSE06": 2.78}}, "layered hexagonal (held flat)": {"r²SCAN+rVV10": {"a_A": 3.344, "c_A": 4.669, "c_over_a": 1.396, "mean_u": 0.5, "least_and_most_buckling_of_a_column_A": [0.0, 0.0], "volume_per_cation_site_A3": 22.61, "by_element": {"Ga": {"coordination": 3.6, "bond_A": 1.951, "bader_charge_e": 1.7}, "Hf": {"coordination": 4.5, "bond_A": 2.082, "bader_charge_e": 2.37}, "Li": {"coordination": 3.5, "bond_A": 2.026, "bader_charge_e": 0.88}, "N": {"coordination": 3.7, "bond_A": 1.965, "bader_charge_e": -1.72}}}, "r²SCAN": {"a_A": 3.345, "c_A": 4.711}, "PBEsol": {"a_A": 3.35, "c_A": 4.679}, "LDA": {"a_A": 3.321, "c_A": 4.631}, "gap_eV": {"r²SCAN+rVV10": 1.66, "r²SCAN": 1.63, "PBEsol": 1.21, "LDA": 1.43, "HSE06": 2.46}, "last_filled_and_first_empty_levels'_shifts_from_the_wurtzite_phase_eV": {"HSE06": [0.29, -0.03]}}, "rock salt": {"search": "PET-MAD relaxed 51 starts, of which 51 kept this phase, and r²SCAN+rVV10 refined 2.", "r²SCAN+rVV10": {"a_A": 4.253, "volume_per_cation_site_A3": 19.23, "by_element": {"Ga": {"coordination": 5.8, "bond_A": 2.108, "bader_charge_e": 1.74}, "Li": {"coordination": 5.9, "bond_A": 2.23, "bader_charge_e": 0.89}, "Hf": {"coordination": 5.9, "bond_A": 2.163, "bader_charge_e": 2.45}, "N": {"coordination": 5.8, "bond_A": 2.118, "bader_charge_e": -1.76}}}, "r²SCAN": {"a_A": 4.263}, "PBEsol": {"a_A": 4.262}, "LDA": {"a_A": 4.224}, "gap_eV": {"r²SCAN+rVV10": 1.52, "r²SCAN": 1.5, "PBEsol": 0.94, "LDA": 0.97, "HSE06": 2.28}, "last_filled_and_first_empty_levels'_shifts_from_the_wurtzite_phase_eV": {"HSE06": [-0.19, -0.7]}}, "zinc blende": {"search": "PET-MAD relaxed 51 starts, of which 51 kept this phase, and r²SCAN+rVV10 refined 2.", "r²SCAN+rVV10": {"a_A": 4.531, "volume_per_cation_site_A3": 23.26, "by_element": {"Ga": {"coordination": 3.9, "bond_A": 1.947, "bader_charge_e": 1.64}, "Li": {"coordination": 4.0, "bond_A": 2.042, "bader_charge_e": 0.87}, "Hf": {"coordination": 4.0, "bond_A": 2.035, "bader_charge_e": 2.31}, "N": {"coordination": 3.9, "bond_A": 1.958, "bader_charge_e": -1.67}}}, "r²SCAN": {"a_A": 4.541}, "PBEsol": {"a_A": 4.538}, "LDA": {"a_A": 4.496}, "gap_eV": {"r²SCAN+rVV10": 1.63, "r²SCAN": 1.63, "PBEsol": 1.2, "LDA": 1.39, "HSE06": 2.46}, "last_filled_and_first_empty_levels'_shifts_from_the_wurtzite_phase_eV": {"HSE06": [0.08, -0.25]}}}, "r²SCAN+rVV10_structure_of_the_wurtzite_phase": {"cell_A": [[9.636, 0.0, 0.0], [0.0, 11.126, 0.0], [0.0, 0.0, 10.389]], "fractional_positions": {"Ga": "0.9991 0.9981 0.0002; 0.1652 0.2493 0.9999; 0.0011 0.1620 0.2506; 0.1652 0.4158 0.2457; 0.9944 0.9984 0.5019; 0.1600 0.2502 0.5030; 0.9990 0.1649 0.7518; 0.1632 0.4166 0.7527; 0.0028 0.5042 0.9946; 0.1705 0.7473 0.9978; 0.0001 0.6737 0.2483; 0.1635 0.9149 0.2441; 0.9958 0.5030 0.5049; 0.1606 0.7511 0.5044; 0.0030 0.6709 0.7497; 0.1633 0.9119 0.7528; 0.3338 0.9976 0.0019; 0.5002 0.2470 0.0039; 0.3313 0.1683 0.2465; 0.5016 0.4155 0.2467; 0.5053 0.2477 0.4990; 0.3301 0.1638 0.7542; 0.3304 0.5054 0.0057; 0.4976 0.7477 0.0015; 0.3375 0.6756 0.2444; 0.5042 0.9115 0.2446; 0.5096 0.7494 0.5034; 0.5023 0.9112 0.7528; 0.6673 0.9974 0.9999; 0.8333 0.2474 0.9980; 0.6654 0.1608 0.2501; 0.6724 0.9976 0.5017; 0.8330 0.2475 0.5046; 0.6694 0.1616 0.7523; 0.8372 0.4171 0.7536; 0.6663 0.5055 0.0012; 0.8341 0.7500 0.0038; 0.8331 0.9116 0.2483; 0.6718 0.5072 0.5009; 0.8308 0.7480 0.4989; 0.6678 0.6749 0.7497; 0.8348 0.9149 0.7502", "Hf": "0.3332 0.9986 0.4955; 0.4986 0.4183 0.7502; 0.3304 0.5041 0.4872; 0.8334 0.4189 0.2471", "Li": "0.3315 0.6740 0.7513; 0.6655 0.6716 0.2485", "N": "0.9995 0.0005 0.1881; 0.1643 0.2500 0.1885; 0.9981 0.1652 0.4398; 0.1534 0.4128 0.4353; 0.9995 0.0017 0.6894; 0.1652 0.2487 0.6908; 0.9998 0.1658 0.9394; 0.1678 0.4155 0.9406; 0.0078 0.5055 0.1831; 0.1669 0.7511 0.1878; 0.9994 0.6646 0.4376; 0.1571 0.9157 0.4342; 0.0001 0.5002 0.6914; 0.1593 0.7548 0.6857; 0.0005 0.6679 0.9369; 0.1666 0.9170 0.9407; 0.3327 0.0018 0.1936; 0.4998 0.2473 0.1914; 0.3317 0.1758 0.4376; 0.5100 0.4131 0.4404; 0.3324 0.9992 0.6922; 0.5006 0.2417 0.6884; 0.3328 0.1662 0.9414; 0.4969 0.4154 0.9468; 0.3329 0.4996 0.2001; 0.4963 0.7542 0.1847; 0.3330 0.6807 0.4358; 0.5091 0.9164 0.4354; 0.3250 0.4920 0.6794; 0.5068 0.7536 0.6869; 0.3338 0.6643 0.9459; 0.5000 0.9178 0.9396; 0.6680 0.9989 0.1878; 0.8334 0.2421 0.1878; 0.6688 0.1646 0.4393; 0.8329 0.4147 0.4457; 0.6684 0.9997 0.6893; 0.8328 0.2504 0.6920; 0.6659 0.1662 0.9399; 0.8339 0.4163 0.9427; 0.6611 0.4934 0.1839; 0.8411 0.7528 0.1861; 0.6687 0.6657 0.4432; 0.8339 0.9155 0.4380; 0.6746 0.5029 0.6908; 0.8363 0.7511 0.6885; 0.6678 0.6680 0.9376; 0.8334 0.9171 0.9377"}}, "run_times": ["one phase's search with PET-MAD, and its r²SCAN+rVV10 relaxations in our DFT code, 6 runs (96 atoms): 100 to 211 s each on 8 vCPUs (AMD EPYC 9755, Intel Xeon).", "one route's r²SCAN+rVV10 relaxations and elastic bands in our DFT code, with starts and steps from PET-MAD (96 atoms): 728 s on 8 vCPUs (AMD EPYC 9755).", "r²SCAN+rVV10 single points in our DFT code, with a search for lower electronic states and Bader charges (96 atoms): 1,007 s on 8 vCPUs (AMD EPYC 9755).", "the phases, bands and saddle relaxed again in r²SCAN, in our DFT code, with steps from PET-MAD (96 atoms): 759 s on 8 vCPUs (AMD EPYC 9755).", "r²SCAN single points in our DFT code, with a search for lower electronic states (96 atoms): 533 s on 8 vCPUs (AMD EPYC 9755).", "the phases, bands and saddle relaxed again in PBEsol, in our DFT code, with steps from PET-MAD (96 atoms): 543 s on 8 vCPUs (AMD EPYC 9755).", "PBEsol single points in our DFT code, with a search for lower electronic states (96 atoms): 93 s on 8 vCPUs (AMD EPYC 9755).", "the phases, bands and saddle relaxed again in LDA, in our DFT code, with steps from PET-MAD (96 atoms): 390 s on 8 vCPUs (AMD EPYC 9755).", "LDA single points in our DFT code, with a search for lower electronic states (96 atoms): 141 s on 8 vCPUs (AMD EPYC 9755).", "HSE06 single points in our DFT code, with a search for lower electronic states (96 atoms): 48 s on one H100."]}